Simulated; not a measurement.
{"title": "Si₂H₆(g) → SiH₃* + SiH₃*, at the two atoms of one dimer (bare Si and bare Ga) on otherwise H-covered Si(001)-2×1", "sort": "dissociative adsorption", "process": "epitaxy on Si from the vapour, or its doping, pretreatment or contamination", "equation": "Si₂H₆(g) → SiH₃* + SiH₃*", "surface": "H-covered Si(001)-2×1: rows of dimers, eight to a cell. Each dangling bond bears H, except at the reacting site. The site is the two atoms of one dimer (Si and Ga), which are bare. What it costs to uncover a site isn't counted. In the equation, * marks a group on the surface.", "molecules": ["disilane"], "series": [{"series": "dissociative adsorption, as the site's atoms change (reaction: Si₂H₆(g) → SiH₃* + SiH₃*; crystal: Si; face: (001)-2×1; cover of the other sites: H; site: the two atoms of one dimer)", "what_changes": "the site's atoms", "here": "at the two atoms of one dimer (bare Si and bare Ga)"}, {"series": "dissociative adsorption, as the reaction changes (crystal: Si; face: (001)-2×1; cover of the other sites: H; at the two atoms of one dimer (bare Si and bare Ga))", "what_changes": "the reaction", "here": "Si₂H₆(g) → SiH₃* + SiH₃*"}], "method": {"slab": "The slab has 7 atomic layers, and was built at the bulk's r²SCAN+rVV10 lattice constants. Its lowest two layers are held, as is the underside's ending of H. The top's reconstruction and cover were chosen, and weren't tested against others. For this record DFT relaxed all but the 64 held atoms of the slab's 158 (GaSi₁₁₁H₄₆), in a periodic cell of 15.37 by 15.37 Å at 90° (2.36 nm²) that is 27.5 Å high.", "dft": "Plane-wave PAW DFT in our DFT code, with a cutoff of 510 eV (around which the plane waves fade out), the single k-point (0.25, 0.25), Gaussian smearing of 0.02 eV and a dipole correction. Each gas is one molecule in a box, at the same cutoff. Structures were converged on r²SCAN+rVV10's own forces, to 0.03 eV/Å unless a doubt says otherwise, by our optimiser, in which a learned potential only chooses the next point. Each energy is then a single point with a search for lower electronic states, magnetic ones included. The values in HSE06-D3(BJ), rev-vdW-DF2 and RPBE are such single points on r²SCAN+rVV10's structures, and not those methods' own minima or saddles. RPBE has no dispersion term, so can put a state that dispersion binds, as it does a large adsorbed molecule, far too high.", "search": "Paths were searched with the potential PET-MAD (PET-MAD-S 1.6, learned from r²SCAN without spin), with D3(BJ) added. From 2 choices of reacting atoms it relaxed 112 poses with the bonds half made, tried to climb from 20 of them to saddles, and drove the bonds from 10 other starts, and found 12 paths, repeats included. The choices were of these sorts: SiH₃ goes to the Si atom and SiH₃ to the Ga atom; SiH₃ goes to the Ga atom and SiH₃ to the Si atom. 2 of the lowest paths were then tried in DFT. The record gives one that runs downhill from the gas if there is one, and otherwise the lowest, preferring those without side reactions. Each saddle has a negative curvature in DFT, and was followed down on both sides. A lower path, or another reaction altogether, may exist. Any barrier between the gas and the path's start wasn't searched for in DFT.", "clusters": "A value “on a cluster” is the slab's in HSE06-D3(BJ), plus the named method's less HSE06-D3(BJ)'s on H18GaSi10, which is cut from each structure around the reacting atoms, with H on its 12 cut bonds. A gas is its own cluster. Those runs are our DFT code's, all-electron and scalar-relativistic, with the functionals in x2c-TZVPPall with added diffuse functions, and with no counterpoise correction. CCSD(T) is on restricted Hartree–Fock orbitals, with a frozen core and frozen natural orbitals, in x2c-TZVPPall, and MP2 adds the step to x2c-QZVPPall with diffuse functions, without extrapolating. Whatever the cluster leaves out, such as most of a molecule's binding by dispersion, stays the hybrid's. As a test of the cut, the change from r²SCAN+rVV10 to HSE06-D3(BJ) in the barrier differs by 0.00 eV between cluster and slab, or 0% of that value.", "zero_point_terms": "They are harmonic, from the vibrations of 14 atoms at and around the reacting bonds, with all the others held. Each is for r²SCAN+rVV10's own states, and needn't suit a method whose value is between others.", "warnings": "The optimiser's points go through the program's interface for dynamics, which can warn of a trajectory's energy whenever the search jumps to an unrelated structure. A real change of electronic state at a given structure shows against its single point, and is then listed as a doubt."}, "known_errors": ["This sort of step missed our check against measurements. Against 3 measured activation energies of hydrides' and HCl's sticking on Si(001) and Ge(001), with zero-point terms added and the lowest of our mechanisms for each, r²SCAN+rVV10 was off by 0.33 eV on average (98% of their mean size), and too low in each. On the same structures the error was 0.26 eV (77%) in HSE06-D3(BJ), 0.21 eV (62%) in rev-vdW-DF2, 0.19 eV (57%) in RPBE. An apparent activation energy of sticking is only a rough measure of the saddle's energy from the gas.", "In 94 random steps of this kind, a second search with two to four times the tries found a path more than 0.1 eV lower, or one with no barrier, in 6, where barriers averaged 1.0 eV. Six slower ones hadn't ended, and neither search can find a mechanism that wasn't among its routes.", "On our structures, mostly of non-metals, VASP's single points repeated 133 of r²SCAN+rVV10's barriers to 0.008 eV on average (1% of their mean size), and 159 reaction energies to 0.012 eV (1%). A finer k-mesh moved such values by under 0.01 eV on average (under 1%), and by 0.17 eV at most.", "Energies are electronic ones, extrapolated to no smearing, with no zero-point, thermal or entropy terms and no spin–orbit coupling. They hold for this slab and coverage, and the slab's size wasn't varied for this case."], "reacting_bonds": {"site_and_mechanism": "SiH₃ goes to the Si atom and SiH₃ to the Ga atom", "bonds_to_form": ["Si159–Si11", "Si160–Ga12"], "bonds_to_break": ["Si159–Si160"]}, "outcome": "One saddle was found on the path.", "values": [{"quantity": "barrier", "definition": "The energy of the saddle less that of the path's start.", "eV": {"r²SCAN+rVV10": 0.5, "CCSD(T) on a cluster": 0.71, "HSE06-D3(BJ)": 0.52, "rev-vdW-DF2": 0.48, "RPBE": 0.6, "ωB97M-V on a cluster": 0.65}, "agreement": "The slab's 3 methods with dispersion span 0.04 eV, or 8% of r²SCAN+rVV10's value.", "zero_point_term_to_add_eV": {"r²SCAN+rVV10": -0.06}}, {"quantity": "saddle's energy from the gas", "definition": "The energy of the saddle less that of the reactants apart. It's negative where the saddle lies below the gas's level.", "eV": {"r²SCAN+rVV10": 0.05, "CCSD(T) on a cluster": 0.22, "HSE06-D3(BJ)": -0.09, "rev-vdW-DF2": 0.07, "RPBE": 0.73, "ωB97M-V on a cluster": 0.15}, "agreement": "The slab's 3 methods with dispersion disagree on the sign, and span 0.16 eV. RPBE, without dispersion, has the same sign as r²SCAN+rVV10.", "zero_point_term_to_add_eV": {"r²SCAN+rVV10": -0.03}}, {"quantity": "reverse barrier", "definition": "The energy of the saddle less that of the path's end.", "eV": {"r²SCAN+rVV10": 1.31, "CCSD(T) on a cluster": null, "HSE06-D3(BJ)": 1.24, "rev-vdW-DF2": 1.41, "RPBE": 1.51, "ωB97M-V on a cluster": null}, "agreement": "The slab's 3 methods with dispersion span 0.17 eV, or 13% of r²SCAN+rVV10's value.", "zero_point_term_to_add_eV": {"r²SCAN+rVV10": -0.03}}, {"quantity": "largest rise", "definition": "Each method's own largest rise from one state to a later one, between the reactants and the products, among the states that it calculated. In r²SCAN+rVV10 it's from the path's start to the saddle.", "eV": {"r²SCAN+rVV10": 0.5, "CCSD(T) on a cluster": 0.71, "HSE06-D3(BJ)": 0.52, "rev-vdW-DF2": 0.48, "RPBE": 0.73, "ωB97M-V on a cluster": 0.65}, "agreement": "The slab's 3 methods with dispersion span 0.04 eV, or 8% of r²SCAN+rVV10's value.", "zero_point_term_to_add_eV": {"r²SCAN+rVV10": -0.06}}, {"quantity": "adsorption energy", "definition": "The energy of the path's start less that of the reactants apart. It's negative where the gas binds, before it reacts. Only places near the reacting sites were searched.", "eV": {"r²SCAN+rVV10": -0.46, "CCSD(T) on a cluster": -0.49, "HSE06-D3(BJ)": -0.61, "rev-vdW-DF2": -0.41, "RPBE": 0.12, "ωB97M-V on a cluster": -0.5}, "agreement": "The slab's 3 methods with dispersion agree on the sign, and span 0.20 eV, or 43% of r²SCAN+rVV10's value. RPBE, without dispersion, has the opposite sign to r²SCAN+rVV10.", "zero_point_term_to_add_eV": {"r²SCAN+rVV10": 0.03}}, {"quantity": "reaction energy", "definition": "The energy of the path's end less that of the reactants apart. It's negative where the step releases energy. The product is the minimum in which this path ends, and may not be the lowest.", "eV": {"r²SCAN+rVV10": -1.26, "CCSD(T) on a cluster": null, "HSE06-D3(BJ)": -1.33, "rev-vdW-DF2": -1.34, "RPBE": -0.78, "ωB97M-V on a cluster": null}, "agreement": "The slab's 3 methods with dispersion agree on the sign, and span 0.08 eV, or 6% of r²SCAN+rVV10's value. RPBE, without dispersion, has the same sign as r²SCAN+rVV10.", "zero_point_term_to_add_eV": {"r²SCAN+rVV10": -0.01}}], "rate_constants": {"about": "log₁₀ of rates in s⁻¹ over one saddle at one site, by harmonic transition-state theory. Each takes its method's energies, and r²SCAN+rVV10's quantum vibrations of the atoms that the zero-point terms cover, with those under 50 cm⁻¹ raised to that. The spread is that of the methods with dispersion. It isn't the whole error, since tunnelling, other paths, anharmonic motion and the other atoms' entropy are left out. None is given where a barrier is too low for the theory, or from a molecule that the method binds by under 3kT. They haven't been checked against measurements, and aren't rates of growth or etching.", "tables": [{"of": "From the gas over the saddle. It's for a free site and an ideal gas at 1 Torr, and holds while adsorbed molecules mostly desorb again. None is given where they would mostly fill the site.", "rates": [{"celsius": 400, "log10_per_second": {"r²SCAN+rVV10": 1.6, "CCSD(T) on a cluster": 0.3, "HSE06-D3(BJ)": 2.6, "rev-vdW-DF2": 1.5, "RPBE": -3.5, "ωB97M-V on a cluster": 0.9}, "spread_in_decades": 2.3}, {"celsius": 600, "log10_per_second": {"r²SCAN+rVV10": 1.8, "CCSD(T) on a cluster": 0.8, "HSE06-D3(BJ)": 2.6, "rev-vdW-DF2": 1.7, "RPBE": -2.1, "ωB97M-V on a cluster": 1.2}, "spread_in_decades": 1.8}, {"celsius": 800, "log10_per_second": {"r²SCAN+rVV10": 2.0, "CCSD(T) on a cluster": 1.2, "HSE06-D3(BJ)": 2.6, "rev-vdW-DF2": 1.9, "RPBE": -1.2, "ωB97M-V on a cluster": 1.5}, "spread_in_decades": 1.4}, {"celsius": 1000, "log10_per_second": {"r²SCAN+rVV10": 2.1, "CCSD(T) on a cluster": 1.5, "HSE06-D3(BJ)": 2.7, "rev-vdW-DF2": 2.1, "RPBE": -0.5, "ωB97M-V on a cluster": 1.8}, "spread_in_decades": 1.2}]}, {"of": "From the path's start over the saddle. The molecule can desorb instead, so this doesn't rank gases by how readily they react.", "rates": [{"celsius": 400, "log10_per_second": {"r²SCAN+rVV10": 8.8, "CCSD(T) on a cluster": 7.2, "HSE06-D3(BJ)": 8.7, "rev-vdW-DF2": 9.0, "RPBE": null, "ωB97M-V on a cluster": 7.7}, "spread_in_decades": 1.8}, {"celsius": 600, "log10_per_second": {"r²SCAN+rVV10": 9.6, "CCSD(T) on a cluster": 8.4, "HSE06-D3(BJ)": 9.5, "rev-vdW-DF2": 9.8, "RPBE": null, "ωB97M-V on a cluster": 8.8}, "spread_in_decades": 1.4}, {"celsius": 800, "log10_per_second": {"r²SCAN+rVV10": 10.1, "CCSD(T) on a cluster": 9.1, "HSE06-D3(BJ)": 10.0, "rev-vdW-DF2": 10.2, "RPBE": null, "ωB97M-V on a cluster": 9.4}, "spread_in_decades": 1.1}, {"celsius": 1000, "log10_per_second": {"r²SCAN+rVV10": 10.4, "CCSD(T) on a cluster": 9.6, "HSE06-D3(BJ)": 10.4, "rev-vdW-DF2": 10.6, "RPBE": null, "ωB97M-V on a cluster": 9.9}, "spread_in_decades": 1.0}]}, {"of": "Backwards from the path's end over the saddle.", "rates": [{"celsius": 400, "log10_per_second": {"r²SCAN+rVV10": 1.6, "HSE06-D3(BJ)": 2.2, "rev-vdW-DF2": 0.9, "RPBE": 0.2}, "spread_in_decades": 1.3}, {"celsius": 600, "log10_per_second": {"r²SCAN+rVV10": 3.8, "HSE06-D3(BJ)": 4.3, "rev-vdW-DF2": 3.3, "RPBE": 2.7}, "spread_in_decades": 1.0}, {"celsius": 800, "log10_per_second": {"r²SCAN+rVV10": 5.2, "HSE06-D3(BJ)": 5.6, "rev-vdW-DF2": 4.8, "RPBE": 4.3}, "spread_in_decades": 0.8}, {"celsius": 1000, "log10_per_second": {"r²SCAN+rVV10": 6.1, "HSE06-D3(BJ)": 6.4, "rev-vdW-DF2": 5.8, "RPBE": 5.4}, "spread_in_decades": 0.6}]}]}, "notes": ["CCSD(T) on a cluster gave no energy for the path's end. A closed shell or a doublet on the cluster can't stand for the slab's spin.", "HSE06-D3(BJ)'s values, and those on a cluster that build on them, are less sure, since the program warned of the path's end (gap may close).", "ωB97M-V on a cluster gave no energy for the path's end. A closed shell or a doublet on the cluster can't stand for the slab's spin."], "states": {"about": "All of these are r²SCAN+rVV10's, unless a key names another method. An atom's number is its place in the cell, and a bonded neighbour is any atom within about 1.3 times the sum of the covalent radii, which at a saddle can be a mere contact. Energies count from the surface before the step, with any arriving gas far away. An imaginary wavenumber is from DFT's curvature along a direction that the optimiser's model gave, so its size is a lower limit. Stiff vibrations are the harmonic ones above 1300 cm⁻¹, of the atoms around the reacting bonds alone. Bader's charges are left out where their basins were doubtful, and on a slab with covalent bonds between like atoms, where their signs can mislead. Löwdin's are on another scale, and are too positive by the electrons that their orbitals miss, as their mean shows. Atoms' moments are Hirshfeld's. A slab's gap and edges are those of the whole thin slab at its k-points, surface states and underside included, so they aren't the material's own. Those points omit Γ, so they can overstate even the slab's gap, and serve only to compare states. Where a molecule has no bound empty level, its LUMO is a state of its box. The dipole is the whole cell's, and is positive where its positive end is on top.", "in_order": [{"state": "the surface before the step", "is": "a minimum", "bonded_neighbours_Å": {"Si11": "Si27 2.34, Si23 2.34, Ga12 2.41", "Ga12": "Si28 2.36, Si24 2.36, Si11 2.41"}, "loewdin_charges_e": {"Si11": 0.01, "Ga12": 0.07, "mean of all atoms": 0.04}, "moments_muB": {"cell": 1.0, "Si11": 0.59}, "gap_eV": {"r²SCAN+rVV10": 1.13, "HSE06-D3(BJ)": 1.46}, "band_edges_from_the_vacuum_eV": {"r²SCAN+rVV10": {"highest_filled": -5.16, "lowest_empty": -4.03}, "HSE06-D3(BJ)": {"highest_filled": -5.34, "lowest_empty": -3.89}}, "dipole_e_Å": 0.26}, {"state": "the arriving gas", "is": "a molecule of Si₂H₆", "lengths_Å": {"Si159–Si160": 2.34}, "stiff_vibrations_per_cm": [2209, 2214, 2215, 2216, 2224, 2225], "bonded_neighbours_Å": {"Si159": "H164 1.48, H165 1.48, H166 1.48, Si160 2.34", "Si160": "H163 1.48, H162 1.48, H161 1.48, Si159 2.34"}, "loewdin_charges_e": {"Si159": 0.4, "Si160": 0.4, "mean of all atoms": 0.05}, "homo_lumo_gap_eV": {"r²SCAN+rVV10": 7.19, "HSE06-D3(BJ)": 7.45}}, {"state": "the path's start", "is": "a minimum", "energy_eV": -0.46, "lengths_Å": {"Si159–Si11": 3.84, "Si160–Ga12": 3.09, "Si159–Si160": 2.34}, "stiff_vibrations_per_cm": [1939, 2203, 2211, 2231, 2238, 2243], "bonded_neighbours_Å": {"Si11": "Si27 2.34, Si23 2.34, Ga12 2.44", "Ga12": "H163 1.94, Si28 2.37, Si24 2.37, Si11 2.44", "Si159": "H164 1.48, H165 1.48, H166 1.49, Si160 2.34", "Si160": "H161 1.48, H162 1.49, H163 1.53, Si159 2.34"}, "loewdin_charges_e": {"Si11": -0.02, "Ga12": -0.01, "Si159": 0.4, "Si160": 0.46, "mean of all atoms": 0.04}, "moments_muB": {"cell": 1.0, "Si11": 0.56}, "gap_eV": {"r²SCAN+rVV10": 1.14, "HSE06-D3(BJ)": 1.46}, "dipole_e_Å": 0.54, "other_bonds_since_the_reactants": "Ga12–H163 formed"}, {"state": "the saddle", "is": "a saddle", "energy_eV": 0.05, "lengths_Å": {"Si159–Si11": 2.53, "Si160–Ga12": 2.98, "Si159–Si160": 2.46}, "angles_deg": {"Si160–Si159–Si11": 77, "Si159–Si160–Ga12": 98}, "imaginary_wavenumber_per_cm": 237, "stiff_vibrations_per_cm": [1820, 1977, 2043, 2149, 2216, 2220], "bonded_neighbours_Å": {"Si11": "Si27 2.34, Si23 2.34, Si159 2.53, Ga12 2.42", "Ga12": "H163 1.98, Si24 2.36, Si28 2.37, Si11 2.42, Si160 2.98", "Si159": "H165 1.48, H164 1.51, H166 1.52, Si160 2.46, Si11 2.53", "Si160": "H161 1.48, H162 1.49, H163 1.55, Si159 2.46, Ga12 2.98"}, "loewdin_charges_e": {"Si11": 0.01, "Ga12": -0.01, "Si159": 0.34, "Si160": 0.48, "mean of all atoms": 0.04}, "moments_muB": {"cell": 1.0, "Si160": 0.24, "Si11": 0.22, "Si159": 0.12}, "gap_eV": {"r²SCAN+rVV10": 0.86, "HSE06-D3(BJ)": 1.23}, "dipole_e_Å": 0.32, "other_bonds_since_the_reactants": "Ga12–H163 formed"}, {"state": "the path's end", "is": "a minimum", "energy_eV": -1.26, "lengths_Å": {"Si159–Si11": 2.33, "Si160–Ga12": 2.39, "Si159–Si160": 4.4}, "stiff_vibrations_per_cm": [2184, 2191, 2193, 2197, 2205, 2208], "bonded_neighbours_Å": {"Si11": "Si159 2.33, Si27 2.36, Si23 2.36, Ga12 2.46", "Ga12": "Si160 2.39, Si11 2.46, Si24 2.50, Si28 2.51", "Si159": "H164 1.49, H166 1.49, H165 1.49, Si11 2.33", "Si160": "H161 1.49, H163 1.49, H162 1.49, Ga12 2.39"}, "loewdin_charges_e": {"Si11": -0.02, "Ga12": -0.16, "Si159": 0.4, "Si160": 0.35, "mean of all atoms": 0.04}, "moments_muB": {"cell": 1.0, "Ga12": 0.14, "Si28": 0.14, "Si24": 0.13}, "gap_eV": {"r²SCAN+rVV10": 0.29, "HSE06-D3(BJ)": 0.59}, "dipole_e_Å": -0.02}]}, "structures": {"about": "Positions in Å of the reacting groups and the atoms that hold them, with the vacuum along +z. The slab is periodic in its plane, so two bonded atoms may be printed a cell apart. The minima and saddles are r²SCAN+rVV10's.", "the path's start": "Si11 8.31 7.69 15.00; Ga12 10.74 7.69 14.82; Si23 7.76 5.76 13.78; Si24 11.47 5.68 13.79; Si27 7.77 9.61 13.78; Si28 11.47 9.69 13.79; Si159 9.17 6.61 18.58; Si160 10.79 8.15 17.88; H161 10.26 9.49 17.55; H162 11.93 8.28 18.82; H163 11.48 7.61 16.62; H164 7.81 7.19 18.44; H165 9.29 5.38 17.78; H166 9.41 6.29 20.01", "the saddle": "Si11 8.32 7.69 14.94; Ga12 10.74 7.68 14.80; Si23 7.76 5.74 13.77; Si24 11.47 5.68 13.79; Si27 7.76 9.63 13.77; Si28 11.48 9.69 13.80; Si159 7.46 7.53 17.32; Si160 9.83 8.16 17.61; H161 9.90 9.61 17.27; H162 10.29 7.98 19.01; H163 10.94 7.50 16.76; H164 6.12 7.91 16.74; H165 7.42 6.09 17.67; H166 7.35 8.33 18.60", "the path's end": "Si11 8.32 7.69 15.07; Ga12 10.77 7.69 15.26; Si23 7.79 5.79 13.78; Si24 11.43 5.81 13.75; Si27 7.79 9.59 13.78; Si28 11.43 9.58 13.75; Si159 7.32 7.73 17.18; Si160 11.71 7.73 17.46; H161 11.27 8.94 18.20; H162 11.28 6.55 18.25; H163 13.20 7.73 17.43; H164 5.84 7.86 17.12; H165 7.64 6.48 17.91; H166 7.86 8.88 17.95"}, "run_times": ["relaxations with the learned potential PET-MAD and D3(BJ) (158 atoms): 84 s on 8 vCPUs (Intel Xeon).", "search for the step's paths with the learned potential PET-MAD and D3(BJ) (166 atoms): 6,277 s on 16 vCPUs (AMD EPYC).", "r²SCAN+rVV10 relaxation in our DFT code, with the learned potential PET-MAD choosing the steps, 3 runs (158 to 166 atoms): 363 to 604 s each on 16 vCPUs (AMD EPYC).", "r²SCAN+rVV10 single point in our DFT code, with a search for lower electronic states, 6 runs (158 to 166 atoms): 190 to 557 s each on 16 vCPUs (AMD EPYC, Intel Xeon).", "r²SCAN+rVV10 relaxation of a molecule in our DFT code, with the learned potential PET-MAD choosing the steps (8 atoms): 16 s on 8 vCPUs (AMD EPYC).", "r²SCAN+rVV10 single point of a molecule in our DFT code, with a search for lower electronic states (8 atoms): 25 s on 8 vCPUs (AMD EPYC).", "r²SCAN+rVV10 search for saddles and their ends in our DFT code, with the learned potential PET-MAD choosing the steps (166 atoms): 3,767 s on 16 vCPUs (AMD EPYC).", "rev-vdW-DF2 single point of a molecule in our DFT code, with a search for lower electronic states (8 atoms): 11 s on 8 vCPUs (AMD EPYC).", "RPBE single point of a molecule in our DFT code, with a search for lower electronic states (8 atoms): 6 s on 8 vCPUs (AMD EPYC).", "HSE06-D3(BJ) single point of a molecule in our DFT code, with a search for lower electronic states (8 atoms): 13 s on 8 vCPUs (AMD EPYC).", "rev-vdW-DF2 single point in our DFT code, with a search for lower electronic states (158 atoms): 178 s on 16 vCPUs (AMD EPYC).", "RPBE single point in our DFT code, with a search for lower electronic states (158 atoms): 134 s on 16 vCPUs (AMD EPYC).", "HSE06-D3(BJ) single point in our DFT code, with a search for lower electronic states (158 atoms): 28 s on one H200.", "rev-vdW-DF2 single points on 3 structures in our DFT code, with a search for lower electronic states (166 atoms): 594 s on 16 vCPUs (AMD EPYC).", "RPBE single points on 3 structures in our DFT code, with a search for lower electronic states (166 atoms): 652 s on 16 vCPUs (AMD EPYC).", "HSE06-D3(BJ) single points on 3 structures in our DFT code, with a search for lower electronic states (166 atoms): 83 s on one H200.", "r²SCAN+rVV10 force constants by finite differences in our DFT code, 4 runs (158 to 166 atoms): 1,409 to 3,802 s each on 16 vCPUs (AMD EPYC).", "r²SCAN+rVV10 force constants by finite differences in our DFT code (8 atoms): 80 s on 8 vCPUs (AMD EPYC).", "single points of a molecule or a capped cluster in HSE06-D3(BJ), ωB97M-V, r²SCAN+rVV10, in a triple-zeta basis, in our DFT code, 4 runs (8 to 29 atoms): 5 to 97 s each on 8 vCPUs (AMD EPYC).", "CCSD(T) of a molecule or a capped cluster in a triple-zeta basis, with MP2 in a quadruple-zeta one, in our DFT code, 3 runs (21 to 29 atoms): 359 to 2,042 s each on 32 vCPUs (AMD EPYC).", "CCSD(T) of a molecule or a capped cluster in a triple-zeta basis, with MP2 in a quadruple-zeta one, in our DFT code (8 atoms): 6 s on 8 vCPUs (AMD EPYC)."]}